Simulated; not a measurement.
{"formula": "Ca3SiO4Br2", "space_group": "P-1", "property": "phonon spectrum", "method": {"name": "harmonic phonons by finite displacements in r²SCAN", "program": "Our DFT code for the forces and phonopy 4.13 for the interpolation, with our own scripts for the force constants and sums", "known_error": "In our tests of r²SCAN, 11 of 136 crystals with a measured structure had an imaginary mode, and in 7 crystals whose lowest mode was at 20i to 73i cm⁻¹, VASP's lay within 9 cm⁻¹ of it."}, "notes": ["The force constants are from frozen waves at 8 distinct wavevectors, on a superlattice that is at least 11 Å across.", "The LO–TO splitting is from Born charges and ε∞ found by perturbation theory in our DFT code with r²SCAN.", "The optical frequencies at Γ are without the shift of the longitudinal modes.", "The zone's boundary is listed only where a wave doubles the cell.", "The dispersion's lines are in the reciprocal axes of the conventional cell, and run from Γ up to the wave that doubles the primitive cell. A point with * is interpolated, which is least sure for the lowest branches, and can make a real mode imaginary. At ζ = 0 the longitudinal modes have their shift for that direction.", "A negative frequency is an imaginary one.", "Wavevectors q are in the reciprocal axes of the conventional cell.", "The remaining notes are on the crystal's structure and ground state.", "The gap in r²SCAN is typically 20 to 30% too narrow, by our tests."], "caution": "Some of these results are doubtful; see the notes after them.", "structure": {"cell": {"a": 5.962, "b": 7.598, "c": 8.407, "alpha": 103.02, "beta": 104.9, "gamma": 90.15}, "sites": [["Ca", "2i", 0.1231, 0.26, 0.0298], ["Ca", "2i", 0.3172, 0.9232, 0.7003], ["Ca", "2i", 0.321, 0.4252, 0.6988], ["Si", "2i", 0.3782, 0.746, 0.9876], ["O", "2i", 0.2145, 0.9142, 0.9665], ["O", "2i", 0.2169, 0.566, 0.9684], ["O", "2i", 0.3991, 0.2108, 0.8447], ["O", "2i", 0.4902, 0.7053, 0.8231], ["Br", "2i", 0.2055, 0.6011, 0.3963], ["Br", "2i", 0.2116, 0.0971, 0.3994]], "relaxed_in": "r²SCAN", "starting_structure": "a calculated one from the Materials Cloud three-dimensional crystals database, as copied in the data set Massive Atomic Diversity"}, "values": {"has_imaginary_modes": true, "most_imaginary_frequency_cm-1": -20, "most_imaginary_at": "q = (1/2, 0, 1/2)", "highest_frequency_cm-1": 977, "optical_frequencies_at_gamma_cm-1": [50, 52, 72, 72, 82, 86, 91, 97, 99, 99, 106, 107, 112, 113, 126, 129, 133, 141, 147, 150, 153, 161, 167, 173, 181, 210, 213, 216, 226, 244, 244, 266, 270, 294, 294, 327, 338, 341, 345, 424, 442, 459, 494, 504, 504, 522, 535, 551, 578, 819, 824, 852, 865, 919, 926, 936, 960], "highest_longitudinal_frequency_at_gamma_cm-1": 977, "frequencies_at_zone_boundary_cm-1": {"q = (1/2, 0, 1/2)": [-20, 36, 59, 61, 62, 68, 85, 85, 85, 90, 91, 96, 107, 111, 118, 119, 125, 130, 143, 144, 156, 157, 164, 169, 175, 177, 193, 195, 213, 222, 236, 243, 245, 246, 269, 273, 307, 316, 330, 336, 339, 340, 412, 416, 458, 490, 502, 511, 523, 550, 568, 571, 821, 824, 851, 878, 914, 934, 942, 967], "q = (1/2, 0, 0)": [-15, 17, 59, 62, 70, 73, 83, 86, 87, 92, 99, 101, 102, 108, 112, 118, 120, 128, 140, 144, 151, 158, 168, 171, 177, 182, 190, 209, 212, 217, 233, 238, 243, 249, 256, 273, 308, 312, 330, 339, 340, 347, 414, 422, 458, 490, 501, 505, 523, 553, 566, 571, 822, 824, 851, 868, 916, 934, 942, 977], "q = (0, 0, 1/2)": [31, 45, 47, 53, 56, 60, 79, 83, 87, 92, 93, 95, 96, 106, 109, 110, 116, 125, 128, 133, 145, 146, 150, 151, 161, 167, 169, 171, 210, 216, 225, 234, 244, 262, 267, 290, 294, 302, 327, 338, 341, 368, 426, 440, 458, 494, 505, 510, 522, 541, 552, 578, 819, 824, 852, 891, 919, 928, 955, 960], "q = (0, 1/2, 1/2)": [38, 39, 56, 63, 73, 74, 81, 82, 85, 89, 94, 97, 99, 101, 102, 107, 126, 128, 133, 134, 144, 146, 155, 160, 169, 171, 194, 199, 199, 211, 218, 220, 252, 255, 266, 267, 281, 282, 335, 341, 346, 347, 432, 433, 471, 474, 509, 516, 539, 544, 566, 567, 821, 821, 864, 866, 930, 931, 955, 957], "q = (0, 1/2, 0)": [41, 54, 59, 63, 65, 72, 85, 86, 87, 88, 97, 98, 102, 106, 107, 110, 124, 125, 135, 137, 140, 145, 149, 161, 163, 167, 183, 191, 201, 204, 210, 216, 256, 256, 270, 273, 280, 282, 337, 339, 354, 358, 433, 433, 469, 470, 508, 510, 540, 543, 574, 574, 821, 821, 859, 860, 928, 929, 961, 964], "q = (1/2, 1/2, 0)": [53, 62, 70, 72, 76, 80, 87, 90, 92, 94, 100, 101, 102, 106, 108, 108, 124, 128, 139, 145, 159, 163, 168, 169, 173, 185, 200, 204, 215, 222, 224, 225, 243, 245, 267, 274, 308, 309, 326, 330, 341, 343, 407, 407, 468, 469, 507, 507, 550, 553, 568, 569, 822, 823, 858, 860, 917, 917, 965, 968], "q = (1/2, 1/2, 1/2)": [61, 64, 73, 79, 79, 80, 84, 90, 90, 95, 99, 100, 103, 105, 107, 111, 125, 126, 135, 141, 151, 155, 158, 161, 185, 190, 205, 208, 215, 217, 229, 229, 241, 246, 265, 272, 305, 308, 327, 329, 344, 346, 406, 406, 466, 469, 507, 511, 549, 552, 567, 568, 822, 823, 860, 863, 917, 917, 962, 966]}, "dispersion_cm-1": {"(ζ, 0, 0)": {"ζ = 0": [0, 0, 0, 50, 52, 72, 72, 82, 87, 91, 97, 99, 101, 106, 107, 112, 113, 126, 129, 133, 141, 147, 150, 161, 167, 173, 179, 190, 210, 216, 217, 226, 244, 244, 266, 282, 294, 295, 327, 338, 341, 404, 424, 442, 459, 494, 504, 505, 522, 547, 551, 578, 820, 823, 852, 866, 919, 926, 960, 972], "ζ = 1/4*": [8, 32, 37, 59, 65, 71, 78, 82, 88, 93, 95, 99, 101, 105, 114, 119, 121, 130, 134, 137, 149, 153, 156, 157, 174, 176, 189, 192, 213, 215, 220, 233, 241, 244, 269, 276, 296, 306, 329, 337, 338, 382, 424, 427, 459, 492, 502, 504, 523, 550, 560, 574, 821, 824, 852, 867, 921, 924, 953, 975], "ζ = 1/2": [-15, 17, 59, 62, 70, 73, 83, 86, 87, 92, 99, 101, 102, 108, 112, 118, 120, 128, 140, 144, 151, 158, 168, 171, 177, 182, 190, 209, 212, 217, 233, 238, 243, 249, 256, 273, 308, 312, 330, 339, 340, 347, 414, 422, 458, 490, 501, 505, 523, 553, 566, 571, 822, 824, 851, 868, 916, 934, 942, 977]}, "(0, ζ, 0)": {"ζ = 0": [0, 0, 0, 52, 69, 72, 77, 82, 87, 92, 97, 99, 105, 106, 107, 113, 117, 126, 129, 135, 141, 147, 150, 153, 163, 167, 173, 181, 210, 214, 216, 244, 244, 255, 266, 272, 294, 294, 338, 341, 343, 351, 424, 442, 459, 494, 504, 504, 535, 551, 567, 578, 819, 823, 852, 867, 926, 935, 957, 960], "ζ = 1/4*": [22, 28, 49, 59, 73, 78, 79, 81, 84, 91, 95, 102, 105, 107, 109, 111, 118, 121, 130, 133, 141, 147, 152, 156, 162, 170, 179, 180, 201, 208, 217, 229, 257, 260, 267, 270, 282, 290, 337, 341, 349, 355, 427, 440, 461, 483, 506, 509, 537, 547, 570, 577, 819, 823, 854, 865, 926, 933, 958, 963], "ζ = 1/2": [41, 54, 59, 63, 65, 72, 85, 86, 87, 88, 97, 98, 102, 106, 107, 110, 124, 125, 135, 137, 140, 145, 149, 161, 163, 167, 183, 191, 201, 204, 210, 216, 256, 256, 270, 273, 280, 282, 337, 339, 354, 358, 433, 433, 469, 470, 508, 510, 540, 543, 574, 574, 821, 821, 859, 860, 928, 929, 961, 964]}, "(0, 0, ζ)": {"ζ = 0": [0, 0, 0, 50, 52, 72, 72, 82, 87, 91, 97, 99, 99, 106, 107, 113, 126, 129, 131, 133, 141, 147, 150, 153, 162, 167, 173, 188, 210, 216, 225, 235, 244, 245, 266, 291, 294, 303, 327, 338, 341, 374, 424, 443, 459, 494, 504, 510, 522, 541, 551, 578, 819, 823, 852, 892, 919, 926, 957, 960], "ζ = 1/4*": [20, 25, 48, 49, 55, 65, 72, 77, 85, 90, 96, 97, 102, 105, 110, 114, 121, 125, 128, 133, 144, 146, 150, 152, 161, 167, 172, 177, 210, 216, 225, 234, 245, 254, 267, 291, 294, 302, 327, 339, 340, 371, 425, 442, 459, 494, 505, 510, 522, 541, 552, 578, 819, 824, 852, 892, 919, 927, 956, 960], "ζ = 1/2": [31, 45, 47, 53, 56, 60, 79, 83, 87, 92, 93, 95, 96, 106, 109, 110, 116, 125, 128, 133, 145, 146, 150, 151, 161, 167, 169, 171, 210, 216, 225, 234, 244, 262, 267, 290, 294, 302, 327, 338, 341, 368, 426, 440, 458, 494, 505, 510, 522, 541, 552, 578, 819, 824, 852, 891, 919, 928, 955, 960]}}, "density_of_states": {"bin_width_cm-1": 50, "percent_of_modes": [3, 17, 16, 11, 9, 6, 7, 1, 3, 3, 6, 4, 0, 0, 0, 0, 3, 3, 4, 3], "percent_imaginary": 0.1}, "mean_frequency_cm-1": null, "zero_point_energy_meV_per_atom": null, "vibrational_entropy_J_per_K_mol_atoms": null, "isochoric_heat_capacity_J_per_K_mol_atoms": null}, "ground_state": {"method": "r²SCAN", "program": "our DFT code", "energy_above_hull_meV_per_atom": 17, "magnetic_order": "none"}, "notes_on_the_results": {"notes": ["There are imaginary modes at 2 of the 8 wavevectors that were calculated. The lowest calculated mode is 20i cm⁻¹ at q = (1/2, 0, 1/2). It has 81% of its kinetic energy on Ca and 11% on O. Ca moves furthest. So the crystal would probably distort at 0 K, unless zero-point motion prevents it. Heat can make such a structure stable, which harmonic phonons can't show.", "The sums over the modes don't count as values, since they need every mode to be real. With every imaginary mode, which is 0.1% of all, taken as a real one of the same size, the sums over the zone give a mean frequency of 320 cm⁻¹, a zero-point energy of 59.6 meV per atom, and at 298 K an entropy of 26.1 and a heat capacity of 19.8 J/(K·mol of atoms). The lowest gap in the spectrum runs from 443 to 458 cm⁻¹.", "The remaining notes are on the crystal's structure and ground state.", "The crystal lies 17 meV per atom above another structure of this formula, one built by analogy with a form of Ca₃SiO₄Cl₂, in space group P2_1/c."]}, "run_times": {"this_property": ["Our DFT code, r²SCAN single point, 271 runs: from 9 s (20 atoms, 48 k-points) to 27 s (40 atoms, 24 k-points) on 16 vCPUs (AMD EPYC), summing to 79 min.", "Our DFT code, r²SCAN DFPT permittivity and Born charges with their ground state (20 atoms, 36 k-points, further k-points of its own for the field's response): 30 s on 16 vCPUs (AMD EPYC).", "phonopy, phonon spectrum and thermal properties from given force constants (20 atoms): 10 s on 4 vCPUs (AMD EPYC).", "phonopy, phonon density of states from given force constants (20 atoms): 4 s on 4 vCPUs (AMD EPYC).", "phonopy, phonon dispersion from given force constants (20 atoms): 2 s on 4 vCPUs (AMD EPYC).", "Together these used 21 vCPU-hours."]}}